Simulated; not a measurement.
{"formula": "TaSb3O8", "space_group": "Pc", "property": "effective masses", "method": {"name": "r²SCAN without spin–orbit coupling or phonons, as the bare bands' conductivity masses, averaged over each edge's carriers at 300 K", "program": "The DFT code and BoltzTraP2 26.3.1", "known_error": "We have no test on bands as narrow as its holes', whose masses depend strongly on the functional, and whose real carriers often hop as small polarons, while in our tests the electrons' masses of 12 semiconductors were 8% off HSE06's."}, "notes": ["A carrier's mass is the harmonic mean over directions.", "The distance to the next band is the least at one k-point, among the states within 0.1 eV of the edge.", "Coordinates of k are in the reciprocal axes of the conventional cell.", "The remaining notes are on the crystal's structure and ground state.", "The gap in r²SCAN is typically 20 to 30% too narrow, by our tests."], "structure": {"cell": {"a": 4.896, "b": 5.506, "c": 12.825, "beta": 112.31}, "sites": [["Ta", "2a", 0, 0.1194, 0], ["Sb", "2a", 0.2938, 0.2239, 0.7512], ["Sb", "2a", 0.5074, 0.381, 0.5032], ["Sb", "2a", 0.7044, 0.2715, 0.2521], ["O", "2a", 0.1712, 0.3921, 0.9554], ["O", "2a", 0.2373, 0.1096, 0.4521], ["O", "2a", 0.3241, 0.0977, 0.1602], ["O", "2a", 0.4965, 0.4011, 0.6617], ["O", "2a", 0.5094, 0.4302, 0.3482], ["O", "2a", 0.6852, 0.0706, 0.8498], ["O", "2a", 0.7634, 0.3321, 0.0568], ["O", "2a", 0.8492, 0.1673, 0.5596]], "relaxed_in": "r²SCAN", "starting_structure": "a calculated one from the Materials Project"}, "values": {"electron_mass_mₑ": 0.59, "electron_masses_by_direction_mₑ": {"at 2° from a": 0.43, "along b": 0.54, "at 2° from the normal to the ab plane": 1.1}, "electron_density_of_states_mass_mₑ": 0.63, "effective_density_of_conduction_states_at_300_K_per_cm3": 1.3e+19, "conduction_bottom_at": "zone-boundary point k = (0.5, 0.5, 0)", "distance_to_the_next_conduction_band_eV": 0.47, "hole_mass_mₑ": 3.9, "hole_masses_by_direction_mₑ": {"along b": 2.5, "at 11° from c": 3.9, "at 11° from the normal to the bc plane": 9.2}, "hole_density_of_states_mass_mₑ": 6.1, "effective_density_of_valence_states_at_300_K_per_cm3": 3.7e+20, "valence_top_at": "near k = (0.16, 0, 0.18)", "distance_to_the_next_valence_band_eV": 0.0}, "ground_state": {"method": "r²SCAN", "program": "dft", "energy_above_hull_meV_per_atom": 0, "magnetic_order": "none"}, "notes_on_the_results": {"notes": ["The remaining notes are on the crystal's structure and ground state.", "An estimate puts this formula's other structure higher. It rests on a stored DFT result in the DFT code's r²SCAN+D4, shifted by a fit to the scale of the DFT code's r²SCAN. Only the shift depends on a structure that a learned potential relaxed."]}, "run_times": {"this_property": ["r²SCAN single point with band energies, 6 runs (24 atoms, 32 k-points): from 22 s (bands at 53 k-points) to 82 s (bands at 320 k-points) on 16 vCPUs (AMD EPYC), summing to 4.7 min.", "BoltzTraP2, band interpolation and Boltzmann transport (24 atoms, 6 bands, 634 irreducible k-points): 26 s on 4 vCPUs (AMD EPYC).", "Together these used 77 vCPU-minutes."]}}